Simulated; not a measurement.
{"formula": "CuTe", "space_group": "Pmmn", "property": "sound speeds, the Debye temperature, and rough estimates of the thermal conductivity", "method": {"name": "Christoffel's equation for sound, starting from the crystal as relaxed in BEEF-vdW", "program": "VASP 6.6.1", "run_in": "BEEF-vdW", "by_quantity": ["Debye temperature, longitudinal speed of sound, transverse speed of sound: BEEF-vdW, from the elastic constants"], "in_general": "The elastic constants, from strained cells in the ground state's own method, give the speeds and the Debye temperature. Cahill's model gives the conductivity of a glass, and Slack's formula a rough one for the crystal, with no scattering calculated and the anharmonicity guessed from Poisson's ratio. In our test on 51 measured crystals, with r²SCAN's elastic constants, Slack's was typically off by a factor of 2.6, either way. The ground state's own program gives the stresses. Our own scripts fit the elastic constants to them, and apply the published formulas."}, "structure": {"origin_choice": 2, "cell": {"a": 3.269, "b": 4.074, "c": 7.389}, "sites": [["Cu", "2a", 0.25, 0.25, 0.0379], ["Te", "2b", 0.25, 0.75, 0.2645]], "relaxed_in": "BEEF-vdW", "starting_structure": "a measured one from the Crystallography Open Database"}, "values": {"longitudinal_sound_speed_of_a_polycrystal_in_km/s": 2.29, "shear_sound_speed_of_a_polycrystal_in_km/s": 1.35, "Debye_mean_of_the_sound_speeds_in_km/s": 1.4, "highest_sound_speed_in_any_direction_in_km/s": 3.46, "lowest_sound_speed_in_any_direction_in_km/s": 0.92, "acoustic_impedance_of_a_polycrystal_in_MRayl": 14.8, "Debye_temperature_from_the_elastic_constants_in_K": 143, "least_lattice_thermal_conductivity_at_300_K_by_Cahill's_model_in_W/(m_K)": 0.32, "lattice_thermal_conductivity_at_300_K_by_Slack's_formula_in_W/(m_K)": null}, "notes_on_the_results": {"notes": ["Sound, from the elastic constants by VASP's BEEF-vdW: in a polycrystal 2.29 km/s lengthwise and 1.35 in shear, from a bulk modulus of 18.2 GPa, a shear modulus of 11.7 GPa and a density of 6.45 g/cm³. Its acoustic impedance is 14.8 MRayl.", "The three waves' speeds in km/s are 2.59, 1.73 and 0.92 along a; 3.46, 1.73 and 1.20 along b; 1.59, 1.20 and 0.92 along c. Over all directions they range from 0.92 to 3.46.", "Debye temperature: 143 K, from a mean speed of 1.40 km/s, which is over the single crystal's directions and weights the slowest waves most.", "Cahill's model gives 0.32 W/(m K) at 300 K for the conductivity that its lattice would have as a glass, which is roughly the least that it could have.", "In BEEF-vdW it is a metal, whose electrons carry and scatter heat, so Slack's estimate is left out."]}, "run_times": {"this_calculation": ["The learned potential PET-OMat, finite-difference Hessian to precondition DFT's relaxation, 6 runs (4 atoms): 8 to 11 s each on 4 vCPUs (AMD EPYC), summing to 55 s.", "VASP, BEEF-vdW relaxation in a fixed cell for the elastic constants, 6 runs (4 atoms, 4,140 k-points): from 9.7 min (3 steps) to 23 min (4 steps) on 16 vCPUs, summing to 1.8 h.", "Together these used 28 vCPU-hours."]}}